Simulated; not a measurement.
{"formula": "ScSi4B18C", "space_group": "C2/m", "property": "refractive index and optical absorption", "method": {"name": "r²SCAN by independent particles, moved to HSE06's gap, without excitons, local fields, phonons or spin–orbit coupling", "program": "dft", "known_error": "In our tests on 54 crystals with direct gaps over 1.2 eV, it missed the refractive index measured below the gap by 3% on average, while Abbe numbers were about a quarter too high, and absorption near the edge was often only half the measured."}, "notes": ["The onsets share the error of HSE06's gap. In our tests on 150 semiconductors to which it gave 1 to 4 eV, HSE06 missed the measured gap by 0.3 eV on average, and was up to about 1 eV too narrow in ionic ones.", "The remaining notes are on the crystal's structure and ground state.", "In an intermetallic compound, boride, carbide or silicide of a transition metal, the gap in r²SCAN can be too wide as well as too narrow."], "caution": "Some of these results are doubtful; see the notes after them.", "structure": {"cell": {"a": 12.193, "b": 9.961, "c": 7.83, "beta": 104.95}, "sites": [["Sc", "4e", 0.25, 0.25, 0], ["Si", "4i", 0.0715, 0, 0.9273], ["Si", "4i", 0.2357, 0, 0.1572], ["Si", "8j", 0.0403, 0.1932, 0.7575], ["B", "4i", 0.376, 0, 0.0627], ["B", "4i", 0.4881, 0, 0.7694], ["B", "8j", 0.035, 0.356, 0.9135], ["B", "8j", 0.1101, 0.41, 0.1265], ["B", "8j", 0.118, 0.2045, 0.393], ["B", "8j", 0.142, 0.3705, 0.4881], ["B", "8j", 0.1574, 0.2192, 0.6246], ["B", "8j", 0.1972, 0.3235, 0.3007], ["B", "8j", 0.2117, 0.0851, 0.5219], ["B", "8j", 0.2386, 0.1537, 0.325], ["C", "4i", 0.4482, 0, 0.5509]], "relaxed_in": "r²SCAN", "starting_structure": "a guess, made by putting other elements into another crystal's structure, and relaxing or resizing it with learned potentials"}, "values": {"refractive_index_at_long_wavelengths": 3.17, "electronic_permittivity": 10.1, "refractive_index_at_589_nm": 3.76, "refractive_index_at_589_nm_by_polarisation": {"at 26° from c": 3.66, "along b": 3.8, "at 41° from a": 3.81}, "birefringence_at_long_wavelengths": 0.131, "birefringence_at_589_nm": 0.147, "abbe_number": null, "onset_of_direct_absorption_at_1_per_μm_eV": 1.92, "onset_above_band_gap_eV": 0.28, "onset_of_direct_absorption_at_10_per_μm_eV": 2.42, "direct_absorption_at_589_nm_per_μm": 6.5, "efficiency_of_an_ideal_solar_cell_0.5_μm_thick_by_direct_absorption_percent": 20.6}, "ground_state": {"method": "r²SCAN", "program": "dft", "energy_above_hull_meV_per_atom": 0, "magnetic_order": "none"}, "notes_on_the_results": {"notes": ["Every transition is moved up by 0.55 eV, which makes the least direct gap 1.74 eV, as in HSE06. The band gap in HSE06 is 1.64 eV, and without phonons nothing is absorbed between the two.", "The transition across r²SCAN's least direct gap, at Γ, is forbidden or nearly so: its Kane energy 2|p|²/m is under 0.01 eV. The first transition at that point whose mean Kane energy is 1 eV or more lies 2.09 eV higher.", "Some polarisation reaches 1 per μm at 1.90 eV, and at 1.99 eV all of them do, a spread of 0.09 eV. The first polarisation lies along b and the last at 37° from a, 90° apart.", "Up to 9 eV, the mean ε₂, smoothed, has peaks of 10 at 3.1 eV and 11 at 6.8 eV.", "Light of 589 nm lies above the direct gap, so the index there is the real part of a complex one, which we haven't tested and which can change fast with the wavelength. The mean index rises by 0.3057 from 656 to 486 nm, for an Abbe number of 9.0, which doesn't count, since the crystal absorbs at or near those wavelengths.", "Sunlight (AM1.5G) offers 24.4 mA/cm² above the band gap of 1.64 eV, of which a film 500 nm thick on a mirror, with no reflection at its front, absorbs 16.8 by direct transitions. With only the radiative loss of a perfect absorber with that gap, a film's efficiency would be 20.6%."]}, "run_times": {"this_property": ["HSE06 single point with band energies (48 atoms, 45 k-points, bands at 10 k-points): 40 s on 32 vCPUs (AMD EPYC).", "r²SCAN single point with independent-particle optics, 2 runs (48 atoms, 48 k-points): 17 s (1 k-point for the optics, 68 empty bands) and 10 min (124 empty bands) on 16 vCPUs (AMD EPYC).", "Together these used 3.2 vCPU-hours."]}}